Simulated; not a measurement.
{"formula": "Mn3Co4As", "space_group": "I4/mmm", "property": "magnetic ground state among collinear orders", "method": {"name": "r²SCAN", "program": "dft", "known_error": "On metals of V to Ni other than oxides and halides in our tests, it told rightly whether a magnet has a net moment or is an antiferromagnet in 82 of 96, made strong magnets' net moments 14% too large on average, and gave moments to 13 of 22 that have no magnetic order. Its competing phases and elements may have used any of our builds. Put on one zero, their energies agreed within 0.13 meV per atom in nine of ten, but about one magnetic run in fifty ended in another state."}, "notes": ["The moments are spins alone, and a site's is that within a sphere whose radius is about 0.4 of its atom's shortest bond.", "A label such as Mn1 counts that element's sites, in the structure's order.", "The polarisation is averaged over about 0.1 eV.", "r²SCAN puts the magnetic metals Cr, Fe and Co too low in energy beside many of their compounds, so one that has been made can seem unstable, most of all where that element is among its competing phases.", "In our tests r²SCAN made most magnetic metals' net moments too large, a few by over half. A weak moment can be several times too large, and even a large one may not be real.", "r²SCAN's large moments on Mn made several metals' volumes over 5% too large in our tests."], "caution": "Some of these results are doubtful; see the notes after them.", "values": {"magnetic_order": "ferromagnetic", "kind_of_order_is_decided_in_this_method": true, "net_moment_μB_per_formula_unit": 14.0, "magnetisation_T": 1.76, "site_moments_μB": {"Mn1": 3.14, "Mn2": 3.27, "Co": 1.19}, "spin_polarisation_at_fermi_level_percent": 99, "whole_band_gap_of_the_insulating_spin_eV": 1.25, "list_of_orders": [{"order": "parallel spins", "energy_meV_per_magnetic_atom": 0}, {"order": "spins opposed in none of the Co–Mn1 pairs at 2.46 Å, none of the bridged Co–Mn2 pairs at 2.48 Å and all of the other Co–Mn2 pairs at 2.49 Å", "energy_meV_per_magnetic_atom": 142}, {"order": "spins opposed in all of the Co–Mn1 pairs at 2.46 Å, none of the bridged Co–Mn2 pairs at 2.48 Å and none of the other Co–Mn2 pairs at 2.49 Å", "energy_meV_per_magnetic_atom": 146}]}, "structure": {"cell": {"a": 4.03, "c": 11.442}, "sites": [["Mn", "2a", 0, 0, 0], ["Mn", "4e", 0, 0, 0.2509], ["Co", "8g", 0, 0.5, 0.1235], ["As", "2b", 0, 0, 0.5]], "relaxed_in": "r²SCAN", "starting_structure": "a guess, made by putting other elements into another crystal's structure, and relaxing or resizing it with learned potentials"}, "ground_state": {"method": "r²SCAN", "program": "dft", "energy_above_hull_meV_per_atom": 33}, "notes_on_the_results": {"notes": ["By their coarse meshes of k-points, the list's energies can be several meV off.", "This is the lowest state found from 18 collinear starts. The list's distances and energies, per Mn or Co atom, are from rougher runs with fewer k-points, on the structure relaxed from parallel spins. With the two compared states relaxed and with the full k-points, the best other state (spins opposed in none of the Co–Mn1 pairs at 2.46 Å, all of bridged Co–Mn2 at 2.48 Å and none of other Co–Mn2 at 2.49 Å) lies 123 meV per Mn or Co atom higher. The list leaves out further states, from +162 up.", "It is a half-metal, with its gap in the minority spin."]}}